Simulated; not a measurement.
{"formula": "As", "space_group": "R-3m", "property": "relaxed structure and ground state", "method": {"name": "AM05", "program": "VASP 6.6.1", "in_general": "The crystal is relaxed with density functional theory in VASP, a plane-wave PAW code, using AM05, a GGA functional, with spin. DFT starts from a learned potential's guess (PET-MAD or PET-OMat) where that lies near the starting structure, and from the starting structure too where the guess goes far. A few collinear magnetic orders are tried wherever a moment survives, and the relaxation keeps the starting symmetry unless such an order lowers it. All this is at 0 K, for perfectly ordered crystals, without zero-point energy, spin–orbit coupling, a Hubbard U or long-range dispersion forces. VASP gives the energies, forces and stresses, and our own optimiser moves the atoms and the cell, with the stress corrected for the finite cutoff."}, "notes": ["Formation energy: 0.000 eV per atom, from grey As (space group R-3m)."], "caution": "Some of these results are doubtful; see the notes after them.", "values": {"volume_Å3_per_atom": 20.93, "density_g_per_cm3": 5.94, "formation_energy_eV_per_atom": 0.0, "band_gap_eV": 0.0, "magnetic_order": "none"}, "structure": {"cell": {"a": 3.777, "c": 10.165}, "sites": [["As", "6c", 0, 0, 0.2296]], "relaxed_in": "AM05", "starting_structure": "a measured one from the Crystallography Open Database", "before_relaxation": {"space_group": "R-3m", "cell": {"a": 3.76, "c": 10.547}, "sites": [["As", "6c", 0, 0, 0.2271]]}}, "measured": ["Measured at 299 K: a = 3.760 Å and c = 10.547 Å (Schiferl and Barrett, Journal of Applied Crystallography, 1969; COD 9009652). The relaxed volume is 2.8% smaller. In the measured cell, the relaxed fractional coordinates put every atom within 0.03 Å of its measured place."], "notes_on_the_results": {"notes": ["Relaxed As: space group R-3m, 2 atoms in the primitive cell, 20.93 Å³ per atom, 5.94 g/cm³", "Neighbours: As has 6 As (3 at 2.53 and 3 at 3.03 Å).", "The strongest bonds, judged by their lengths, form layers, and the shortest contact between those is As–As at 3.03 Å.", "DFT ends in this structure from the starting structure. From a learned potential's guess it ends in another form, which isn't clearly lower.", "Magnetism: no moments survive from a start with parallel spins.", "Band gap (AM05): none, as the valence and conduction bands overlap, by at least 0.55 eV. The density of states at the Fermi level, averaged over about 0.1 eV, is 0.09 per eV per atom."]}, "run_times": {"this_calculation": ["VASP, AM05 single point, 2 runs (2 atoms, spin-polarised, light settings): 10 s (108 k-points) and 10 s (100 k-points) on 16 vCPUs (AMD EPYC).", "The learned potential PET-OMat, finite-difference Hessian to precondition DFT's relaxation, 7 runs (2 atoms): 8 to 10 s each on 4 vCPUs (AMD EPYC), summing to 63 s.", "VASP, AM05 relaxation, 7 runs (2 atoms): from 28 s (100 k-points, 4 steps) to 8.0 min (121 k-points, 20 steps) on 16 vCPUs, summing to 16 min.", "VASP, AM05 single point with band energies (2 atoms, 11×11×11 k-mesh, bands at 1,366 k-points): 59 s on 16 vCPUs (AMD EPYC).", "Together these used 4.7 vCPU-hours."]}}